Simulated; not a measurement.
{"formula": "Mg6Pd16Si7", "space_group": "Fm-3m", "property": "optical response and colour of a metal", "method": {"name": "r²SCAN", "program": "dft", "known_error": "In our tests on 21 metals, its reflectance near 633 nm missed the measured one by 4 percentage points in the median, but by 19 to 28 in copper, TiN and AuAl₂, and in an earlier test by 38 in VN."}, "notes": ["The spectrum is that of independent particles, without local fields or spin–orbit coupling. The free electrons' damping isn't calculated, but taken as 0.1 eV. The transitions between bands are smeared by 0.1 eV, and their lifetimes, which would smooth peaks and dips, are left out.", "A reflectance is a flat surface's at normal incidence, and the colour is that of its mirror reflection in daylight. They and ε are means over polarisations. The film is free-standing and has that mean ε, and the sunlight is AM1.5G. The sphere is far smaller than the wavelength, and a value for a range is a mean over photon energy.", "The lowest plasmon is taken as the first energy at which ε₁ rises through zero with an ε₂ under 2, or under 5 if that zero is sharp. The strongest peak of energy loss can lie far higher. Over 8 eV ε₁ often grazes zero, so the plasmon can be many eV wide, and another zero could have counted. Its energy hasn't been tested against measurement."], "structure": {"cell": {"a": 12.034}, "sites": [["Mg", "24e", 0.2925, 0, 0], ["Pd", "32f", 0.1166, 0.1166, 0.1166], ["Pd", "32f", 0.3401, 0.3401, 0.3401], ["Si", "4a", 0, 0, 0], ["Si", "24d", 0, 0.25, 0.25]], "relaxed_in": "r²SCAN", "starting_structure": "a guess, made by putting other elements into another crystal's structure, and relaxing or resizing it with learned potentials"}, "values": {"unscreened_plasma_energy_of_free_electrons_eV": 3.06, "lowest_plasmon_eV": 17.65, "interband_onset_eV": null, "reflectance_percent": {"450 nm": 48, "550 nm": 61, "633 nm": 65, "650 nm": 66}, "permittivity_at_633_nm": {"ε1": -9.6, "ε2": 15}, "interband_ε2": {"0.5 eV": 100, "0.75 eV": 63, "1 eV": 60, "1.25 eV": 30, "1.5 eV": 23, "2 eV": 15, "3 eV": 7.9, "5 eV": 5.6}, "plasmonic_quality_−ε1/ε2_at_633_nm": 0.64, "colour_CIELAB": {"L*": 82, "a*": 1, "b*": 10, "C*": 10}, "sunlight_absorbed_by_an_opaque_piece_percent": 35, "daylight_through_a_10_nm_film_percent": 33, "absorption_of_a_small_sphere_in_water_um2_per_um3": {"400 to 700 nm": 24, "700 to 1350 nm": 4.3}, "mean_interband_ε2_from_800_to_2500_nm": 51}, "ground_state": {"method": "r²SCAN", "program": "dft", "energy_above_hull_meV_per_atom": 0, "magnetic_order": "none"}, "notes_on_the_results": {"notes": ["The mean ε₁ first rises through zero at 3.38 eV, but with an ε₂ of 7.6 that is too damped to count as a plasmon. The lowest zero that is sharp, or has little loss, is the plasmon at 17.65 eV.", "The mean ε₂ of the transitions between bands is already over 1 at 0.3 eV, the lowest energy that is looked at, so no onset is given. A clear window, in which it stays under 1 just above the plasmon, is looked for only where the plasmon lies under 5 eV.", "The absorption of a small sphere of it in water has no strong, clear peak between 0.5 and 5 eV, but rises to 75 μm² per μm³ by 5 eV. The sphere's plasmon needs ε₁ near −3.5 and a small ε₂."]}, "run_times": {"this_property": ["r²SCAN single point with independent-particle optics (29 atoms, 5×5×5 k-mesh, 401 bands, k·p interpolation between the k-points): 4.9 min on 4 vCPUs (Intel Xeon)."]}}